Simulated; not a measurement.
{"material": "amorphous Hf₀.₈Be₀.₂O₁.₁N₀.₄₇ on Si", "family": "amorphous insulators on silicon, germanium and other cubic channels", "design": {"channel": "Si", "host": "Hf", "guest": "Be", "share": 0.2, "nitrogen": 0.3}, "what": "one cell of amorphous Hf₀.₈Be₀.₂O₁.₁N₀.₄₇", "formula": "Be8Hf34N20O46", "method": "Quenched from the melt with the learned potential PET-MAD, which also gave the vibrations, and relaxed with its cell in r²SCAN (our DFT code). The gap with vibrations is from one snapshot, so its difference from the gap at rest is noisy. A gap is at Γ. It passes over one filled level for every 20 anions, and up to as many empty ones that are spread over fewer than ten atoms. The optical permittivity is from r²SCAN in VASP.", "check_against_measurements": {"summary": "This method failed its check, against internal photoemission from one group on 12 channels and photoemission from seven groups on silicon. Between channels, a change in the insulator's conduction edge over the channel's valence edge was 0.68 eV off (root mean square), where 0.5 was allowed and predicting no change gives 0.70. A change of insulator was 0.69 eV off for electrons, against 0.64, and 0.87 for holes, against 0.92. Without silica, both were about twice as far off as predicting no change. Against internal photoemission, the conduction edges of insulators other than silica lay 0.5 eV too low on silicon, on average, and 0.5 eV too high on germanium. Barriers for holes were 0.7 eV too high on average, and Al₂O₃'s and HfO₂'s on silicon 0.9 to 2.3 eV too high. Nine of the alloy channels weren't compared, SiGe among them. The channel's gap, which the barrier for electrons subtracts, is unchecked, as are the density, the permittivity and the bonds.", "properties": {}}, "caveats": ["By our own rule, a cell is partly crystallised if its cations' strongest Bragg peak is over half a perfect crystal's. Glassy ones have 0.15 to 0.4 of it, and some lie between.", "The hybrid's gaps of these glasses can miss those of real films by about 2 eV either way. Silica's is 9.9 eV against a measured 8.9 (Afanas'ev and Stesmans, 2000)."], "quench_ps": 15.0, "partly_crystallised": false, "density_g_cm3": 9.315, "optical_permittivity_zz": 5.101, "gap_ev": {"r2scan": 3.429, "hse06": 4.273, "dielectric_dependent_pbe0": 4.587, "dielectric_dependent_pbe0_with_vibrations": 4.198}, "cations": {"Be": {"anions_around": 3.75, "median_bond_angstrom": 1.658}, "Hf": {"anions_around": 6.324, "median_bond_angstrom": 2.137}}, "largest_force_left_ev_angstrom": 0.02, "structure_from_learned_potential": {"lattice_angstrom": [[10.838, 0.0, 0.0], [0.0, 10.838, 0.0], [0.0, 0.0, 10.838]], "sites_fractional": [["Hf", 0.8057, 0.3771, 0.0689], ["Be", 0.2847, 0.1827, 0.6293], ["Hf", 0.0837, 0.2634, 0.1342], ["N", 0.5539, 0.6808, 0.7709], ["Hf", 0.4464, 0.9542, 0.5428], ["O", 0.1065, 0.4357, 0.2338], ["Hf", 0.8967, 0.7775, 0.8636], ["Hf", 0.2316, 0.1615, 0.8838], ["N", 0.4036, 0.4733, 0.91], ["O", 0.8748, 0.6195, 0.7354], ["O", 0.403, 0.865, 0.3773], ["Hf", 0.2036, 0.9048, 0.7481], ["O", 0.488, 0.9718, 0.7273], ["O", 0.3483, 0.5039, 0.6297], ["O", 0.9226, 0.6504, 0.21], ["O", 0.963, 0.2159, 0.4809], ["Hf", 0.997, 0.3704, 0.3776], ["O", 0.9905, 0.4268, 0.0421], ["Be", 0.1284, 0.6657, 0.8125], ["Hf", 0.2995, 0.4299, 0.4525], ["Be", 0.5905, 0.5089, 0.1456], ["Hf", 0.9956, 0.0497, 0.3751], ["O", 0.2108, 0.2979, 0.5654], ["N", 0.8715, 0.1465, 0.7047], ["Hf", 0.8546, 0.1192, 0.8901], ["N", 0.6528, 0.7628, 0.2792], ["N", 0.6698, 0.06, 0.8742], ["Hf", 0.967, 0.4561, 0.8414], ["Hf", 0.2973, 0.1293, 0.3335], ["O", 0.061, 0.795, 0.7695], ["N", 0.3716, 0.1189, 0.5209], ["O", 0.318, 0.6285, 0.4286], ["N", 0.3092, 0.8314, 0.6034], ["O", 0.7308, 0.3246, 0.418], ["O", 0.8301, 0.7148, 0.499], ["Hf", 0.7013, 0.6631, 0.6425], ["O", 0.247, 0.2893, 0.0442], ["Hf", 0.7653, 0.0101, 0.6207], ["O", 0.2771, 0.6966, 0.8215], ["Hf", 0.5907, 0.1603, 0.0365], ["Hf", 0.635, 0.9994, 0.3132], ["O", 0.6024, 0.2946, 0.8755], ["N", 0.2348, 0.9592, 0.9282], ["O", 0.9116, 0.9623, 0.5241], ["N", 0.5607, 0.3418, 0.1132], ["Hf", 0.3877, 0.6586, 0.9699], ["Hf", 0.0448, 0.2279, 0.6609], ["O", 0.4739, 0.8318, 0.9481], ["N", 0.1144, 0.3235, 0.8163], ["O", 0.3365, 0.3234, 0.2879], ["O", 0.4212, 0.119, 0.9648], ["Hf", 0.0891, 0.9723, 0.0565], ["Hf", 0.7584, 0.3114, 0.5959], ["O", 0.9575, 0.8647, 0.3305], ["O", 0.9049, 0.2965, 0.2212], ["N", 0.3574, 0.2456, 0.7575], ["O", 0.7968, 0.0784, 0.311], ["O", 0.6305, 0.9396, 0.4932], ["N", 0.4841, 0.3669, 0.4829], ["O", 0.9856, 0.0808, 0.1829], ["Hf", 0.3796, 0.9601, 0.0659], ["Hf", 0.374, 0.4051, 0.1073], ["O", 0.2669, 0.5691, 0.0846], ["O", 0.7671, 0.5067, 0.9395], ["Hf", 0.2097, 0.7962, 0.4186], ["Hf", 0.9902, 0.5859, 0.5761], ["Hf", 0.7889, 0.6336, 0.3249], ["N", 0.66, 0.4641, 0.6688], ["O", 0.4807, 0.5213, 0.248], ["O", 0.9288, 0.3952, 0.6555], ["O", 0.8629, 0.3047, 0.8989], ["O", 0.8822, 0.5042, 0.4339], ["O", 0.0312, 0.6251, 0.929], ["Be", 0.502, 0.2048, 0.5022], ["Hf", 0.5989, 0.4826, 0.8581], ["Hf", 0.0834, 0.5921, 0.1196], ["Hf", 0.4067, 0.6744, 0.6484], ["O", 0.5667, 0.6053, 0.0353], ["N", 0.2491, 0.0335, 0.1735], ["O", 0.7767, 0.1803, 0.0759], ["O", 0.9393, 0.9523, 0.9223], ["N", 0.5558, 0.6364, 0.5132], ["N", 0.5727, 0.9839, 0.1287], ["O", 0.1412, 0.71, 0.272], ["O", 0.0467, 0.7992, 0.0897], ["N", 0.1683, 0.0861, 0.7068], ["Hf", 0.4763, 0.6913, 0.3392], ["Be", 0.9331, 0.8243, 0.4729], ["Be", 0.8527, 0.1504, 0.199], ["Hf", 0.2761, 0.4151, 0.774], ["N", 0.7668, 0.8451, 0.7225], ["O", 0.0569, 0.1511, 0.979], ["O", 0.1248, 0.2127, 0.3172], ["O", 0.1121, 0.4849, 0.4738], ["N", 0.6269, 0.1697, 0.6064], ["O", 0.1116, 0.55, 0.7241], ["Hf", 0.6151, 0.8762, 0.8328], ["Be", 0.0114, 0.7772, 0.2337], ["N", 0.5229, 0.1497, 0.3359], ["O", 0.7205, 0.4928, 0.2123], ["Be", 0.5533, 0.4785, 0.5568], ["Hf", 0.5298, 0.1605, 0.7657], ["Hf", 0.6066, 0.7917, 0.1018], ["Hf", 0.5747, 0.3322, 0.3215], ["O", 0.417, 0.7642, 0.1506], ["O", 0.0607, 0.7497, 0.5206], ["O", 0.7364, 0.7964, 0.968], ["O", 0.169, 0.9855, 0.4094]]}, "structure_after_r2scan": {"lattice_angstrom": [[10.875, 0.085, -0.305], [0.085, 10.47, -0.032], [-0.305, -0.032, 11.214]], "sites_fractional": [["Hf", 0.8328, 0.4163, 0.0764], ["Be", 0.2844, 0.175, 0.6341], ["Hf", 0.1003, 0.247, 0.1387], ["N", 0.5788, 0.6948, 0.7722], ["Hf", 0.4507, 0.9454, 0.5525], ["O", 0.1425, 0.4303, 0.2344], ["Hf", 0.8928, 0.7708, 0.872], ["Hf", 0.2376, 0.1664, 0.8849], ["N", 0.4111, 0.52, 0.8396], ["O", 0.8769, 0.6192, 0.7357], ["O", 0.3887, 0.8695, 0.3827], ["Hf", 0.1993, 0.8975, 0.7484], ["O", 0.4906, 0.9752, 0.7316], ["O", 0.3365, 0.518, 0.6092], ["O", 0.9173, 0.5795, 0.1817], ["O", 0.9715, 0.2214, 0.4767], ["Hf", 0.0134, 0.375, 0.3698], ["O", 0.0168, 0.4181, 0.0356], ["Be", 0.1241, 0.6721, 0.813], ["Hf", 0.2989, 0.4289, 0.4517], ["Be", 0.5782, 0.4906, 0.1487], ["Hf", 0.9887, 0.0621, 0.3708], ["O", 0.2111, 0.3036, 0.5787], ["N", 0.8723, 0.148, 0.7038], ["Hf", 0.8537, 0.133, 0.8874], ["N", 0.6495, 0.7588, 0.2799], ["N", 0.6725, 0.0737, 0.8829], ["Hf", 0.9755, 0.4555, 0.8384], ["Hf", 0.2995, 0.1022, 0.3393], ["O", 0.0486, 0.8012, 0.7704], ["N", 0.3663, 0.1123, 0.5254], ["O", 0.3151, 0.6149, 0.3946], ["N", 0.3093, 0.8231, 0.6067], ["O", 0.7286, 0.3225, 0.429], ["O", 0.8273, 0.7084, 0.5044], ["Hf", 0.7015, 0.6723, 0.6395], ["O", 0.2512, 0.2889, 0.044], ["Hf", 0.7706, 0.0031, 0.6162], ["O", 0.2685, 0.7199, 0.8273], ["Hf", 0.5917, 0.1708, 0.0404], ["Hf", 0.6432, 0.9937, 0.3167], ["O", 0.5905, 0.3128, 0.8902], ["N", 0.2291, 0.9583, 0.93], ["O", 0.9042, 0.9613, 0.5015], ["N", 0.5278, 0.3312, 0.131], ["Hf", 0.3842, 0.6582, 0.9699], ["Hf", 0.0445, 0.2238, 0.6585], ["O", 0.4769, 0.832, 0.9481], ["N", 0.1182, 0.3223, 0.8118], ["O", 0.3398, 0.3013, 0.3039], ["O", 0.4235, 0.1169, 0.9655], ["Hf", 0.0844, 0.9693, 0.0461], ["Hf", 0.7562, 0.3128, 0.6016], ["O", 0.9117, 0.8074, 0.317], ["O", 0.9268, 0.2998, 0.2185], ["N", 0.3589, 0.24, 0.761], ["O", 0.7993, 0.0864, 0.2969], ["O", 0.6331, 0.9282, 0.4949], ["N", 0.4843, 0.3668, 0.4867], ["O", 0.9862, 0.0712, 0.1814], ["Hf", 0.3779, 0.9628, 0.0666], ["Hf", 0.3521, 0.3995, 0.1528], ["O", 0.2715, 0.5639, 0.0726], ["O", 0.7808, 0.5409, 0.9468], ["Hf", 0.2107, 0.7792, 0.428], ["Hf", 0.9847, 0.5852, 0.5775], ["Hf", 0.8053, 0.6381, 0.3134], ["N", 0.6606, 0.468, 0.6708], ["O", 0.4848, 0.5208, 0.258], ["O", 0.9304, 0.3987, 0.6512], ["O", 0.8554, 0.325, 0.8903], ["O", 0.8891, 0.503, 0.4225], ["O", 0.0426, 0.627, 0.926], ["Be", 0.501, 0.1995, 0.5072], ["Hf", 0.6103, 0.4994, 0.8535], ["Hf", 0.0895, 0.5908, 0.1156], ["Hf", 0.4082, 0.669, 0.6888], ["O", 0.5566, 0.5914, 0.0367], ["N", 0.2435, 0.0465, 0.164], ["O", 0.7788, 0.2095, 0.0737], ["O", 0.9345, 0.9544, 0.9222], ["N", 0.5429, 0.6452, 0.5237], ["N", 0.5765, 0.9889, 0.1352], ["O", 0.1291, 0.7092, 0.2705], ["O", 0.0238, 0.794, 0.0926], ["N", 0.1711, 0.0844, 0.7068], ["Hf", 0.4807, 0.6928, 0.3498], ["Be", 0.9249, 0.8145, 0.4644], ["Be", 0.8559, 0.1595, 0.1875], ["Hf", 0.2717, 0.4137, 0.7438], ["N", 0.7692, 0.8537, 0.731], ["O", 0.0526, 0.154, 0.9812], ["O", 0.1305, 0.204, 0.3284], ["O", 0.1147, 0.4931, 0.4752], ["N", 0.627, 0.1655, 0.6137], ["O", 0.114, 0.5567, 0.7212], ["Hf", 0.6201, 0.8826, 0.8426], ["Be", 0.0121, 0.7838, 0.2305], ["N", 0.5242, 0.1362, 0.3551], ["O", 0.7134, 0.4845, 0.2086], ["Be", 0.5508, 0.4849, 0.5584], ["Hf", 0.5368, 0.1698, 0.7692], ["Hf", 0.6059, 0.7898, 0.1033], ["Hf", 0.5715, 0.3248, 0.3318], ["O", 0.4162, 0.7751, 0.1446], ["O", 0.0561, 0.7511, 0.5154], ["O", 0.737, 0.8037, 0.9784], ["O", 0.1512, 0.9652, 0.3916]]}, "run_times": ["r²SCAN and HSE06 on the channel's crystal in our DFT code (8 atoms): 26 s on 16 vCPUs (Intel Xeon).", "melt, quench and vibrations of the glass with PET-MAD, 6 runs (108 atoms): 1,067 to 4,446 s each on 4 vCPUs (AMD EPYC, Intel Xeon).", "r²SCAN relaxation of the glass in our DFT code, 6 runs (108 atoms): 284 to 1,120 s each on 16 vCPUs (AMD EPYC, Intel Xeon).", "levels of the glass in our DFT code, once with HSE06 and twice with dielectric-dependent PBE0, 6 runs (108 atoms): 566 to 834 s each on 16 vCPUs (AMD EPYC, Intel Xeon).", "melt and quench of the insulator on the channel with PET-MAD, 10 runs (220 atoms): 476 to 1,952 s each on 16 vCPUs (AMD EPYC, Intel Xeon).", "r²SCAN relaxation of the stack in our DFT code, 10 runs (220 atoms): 134 to 892 s each on 16 vCPUs (AMD EPYC, Intel Xeon)."]}